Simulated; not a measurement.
{"formula": "Ba2ErRuO6", "space_group": "Fm-3m", "property": "electric field gradients and quadrupole couplings", "method": {"name": "r²SCAN", "program": "our DFT code", "known_error": "In our tests on 74 crystals, none a known magnet or with a U, 83 quadrupole couplings lay typically 10% from the measured ones, but small ones can be far off, and in four salts with nearly degenerate d orbitals Fe's Mössbauer splittings were mostly 1.6 to 3 times too large."}, "notes": ["The gradients are for atoms at rest. Vzz is the tensor's principal value of largest size. A coupling is the size of eQVzz/h, for the isotope's tabulated quadrupole moment Q (Stone, IAEA, INDC(NDS)-0833, 2021).", "The gradients are those of the magnetic state, whose order, uneven filling of the orbitals or slight distortion can give a site a gradient or an asymmetry that the structure's symmetry forbids. Where it makes a site's atoms differ, the largest is given. An NQR line leaves out the hyperfine field of that order, which would split it.", "Any hyperfine field from the 4f moments of Er is left out.", "The remaining notes are on the crystal's structure and ground state.", "Er is calculated as trivalent, with its 4f electrons held in the core, so their moment and levels are left out. Its PAW file is pslibrary's, regenerated with an added f projector that was set by agreement with VASP.", "r²SCAN can choose the wrong magnetic order, or give one to a crystal that really has none."], "caution": "The crystal's structure or ground state is in some doubt; see the notes after the results.", "values": {"sites": {"Ba": {"Vzz_1e21_V_per_m2": 0.181, "asymmetry": 0.0, "isotope": "137Ba", "quadrupole_coupling_size_MHz": 1.03, "highest_NQR_line_MHz": 0.516}, "Er": {"Vzz_1e21_V_per_m2": null}, "Ru": {"Vzz_1e21_V_per_m2": 0.0}, "O": {"Vzz_1e21_V_per_m2": 5.31, "asymmetry": 0.04, "Vzz_axis": "along ⟨100⟩ (towards a neighbouring Ru)", "isotope": "17O", "quadrupole_coupling_size_MHz": 3.28, "highest_NQR_line_MHz": 0.985}}}, "structure": {"cell": {"a": 8.313}, "sites": [["Ba", "8c", 0.25, 0.25, 0.25], ["Er", "4a", 0, 0, 0], ["Ru", "4b", 0.5, 0.5, 0.5], ["O", "24e", 0.2645, 0, 0]], "relaxed_in": "r²SCAN", "starting_structure": "a calculated one from the Materials Project"}, "ground_state": {"method": "r²SCAN", "program": "our DFT code", "energy_above_hull_meV_per_atom": 0, "magnetic_order_without_4f_moments": "antiferromagnetic"}, "notes_on_the_results": {"notes": ["In 10²¹ V/m², Vzz comes out as −0.01 (asymmetry 0.00) at Er. That isn't given as a value, since the 4f electrons are frozen as a round shell, which leaves out their own gradient.", "Among the atoms of O, Vzz lies along 3 different directions.", "By Löwdin's projections, O's p orbital along the axis of Vzz holds 1.55 electrons, and the two across it 1.69 each on average. These counts move charge from anions to cations, so they compare only between sites with like neighbours, and to about 0.03 electron. In our tests an imbalance of under 0.2 electron followed the gradient poorly.", "The remaining notes are on the crystal's structure and ground state.", "Without a U, the gap in r²SCAN of a compound with moments on an open d shell can be several times too narrow.", "The ground state leaves out spin–orbit coupling, which is strong on Ru, and can change or remove the moments, and with them the order and any gap."]}, "run_times": {"this_property": ["Our DFT code, r²SCAN single point with electric field gradients (20 atoms, 150 k-points, spin-polarised): 32 s on 16 vCPUs (AMD EPYC).", "Our DFT code, r²SCAN single point (20 atoms, 150 k-points, spin-polarised): 21 s on 16 vCPUs (AMD EPYC).", "Together these used 14 vCPU-minutes."]}}